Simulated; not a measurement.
{"formula": "BiAlSbO6", "space_group": "P-31c", "property": "relaxed structure and formation energy", "method": {"name": "r²SCAN", "program": "dft", "known_error": "On oxides and halides in our tests, it missed measured formation enthalpies by 0.07 eV per atom and volumes by 1% on average. Its competing phases and elements may have used any of our builds. Put on one zero, their energies agreed within 0.13 meV per atom in nine of ten, but about one magnetic run in fifty ended in another state."}, "notes": ["A learned potential took the relaxation's first steps, and DFT finished it. No distortion of lower symmetry was looked for, except any that an order of spins or orbitals brings, so the crystal may be unstable against one.", "The values with spin–orbit coupling rest on a further run, with no atom moved. All the others leave it out. In our tests on four compounds of Pb, formation energies lay 0.12 eV per atom below measured enthalpies on average without the coupling, and 0.03 below with it.", "The hull is built from a list of measured and predicted phases of these elements, in the same method. Most of those were relaxed by a learned potential and then loosely by DFT, which in a few left the potential's cell as it was.", "Without spin–orbit coupling, which lowers free atoms of Tl, Pb, Bi and Po, the cohesive energy is too high.", "The states at the Fermi level are averaged over about 0.1 eV.", "Our list of phases has no other structure of this formula, so none was compared.", "By the formula's charges, its Bi or Sb has a partly filled s shell, so in the real crystal those ions may split into two valences and open a gap. In our tests BaBiO₃, SrBiO₃ and BiO₂ were metals with one Bi site, but had gaps in lower forms with two."], "structure": {"cell": {"a": 5.117, "c": 9.436}, "sites": [["Bi", "2b", 0, 0, 0], ["Al", "2c", "1/3", "2/3", 0.25], ["Sb", "2d", "2/3", "1/3", 0.25], ["O", "12i", 0.0106, 0.368, 0.1392]], "relaxed_in": "r²SCAN", "before_relaxation": {"source": "a calculated one from the Alexandria database", "space_group": "P-31c", "cell": {"a": 5.183, "c": 9.546}, "sites": [["Bi", "2b", 0, 0, 0], ["Al", "2c", "1/3", "2/3", 0.25], ["Sb", "2d", "2/3", "1/3", 0.25], ["O", "12i", 0.0116, 0.3701, 0.1391]]}}, "values": {"formation_energy_eV_per_atom": -1.861, "energy_above_hull_meV_per_atom": 70, "cohesive_energy_eV_per_atom": 4.69, "band_gap_eV": 0.0, "states_at_fermi_level_per_eV_per_atom": 0.24, "unenhanced_sommerfeld_coefficient_mJ_per_K2_per_mol_of_atoms": 0.56, "density_g_per_cm3": 7.04, "volume_Å3_per_atom": 11.89, "magnetic_order": "none", "formation_energy_with_spin_orbit_eV_per_atom": -1.798, "band_gap_with_spin_orbit_eV": 0.0, "states_at_fermi_level_with_spin_orbit_per_eV_per_atom": 0.24, "dimensions_of_bonding": 3, "is_polar": false, "nearest_neighbours_Å": {"Al–O": 1.91, "Sb–O": 1.98, "Bi–O": 2.27}, "neighbours": {"Bi": "6 O at 2.27 Å [BiO₆ octahedron]", "Al": "6 O at 1.91 Å [AlO₆ octahedron, angles 83 to 93°]", "Sb": "6 O at 1.98 Å [SbO₆ octahedron, angles 79 to 95°]", "O": "1 Al at 1.91 Å, 1 Sb at 1.98 Å (Al–O–Sb 99°) and 1 Bi at 2.27 Å"}, "shortest_distances_of_other_pairs_Å": {"Al–Sb": 2.95, "Bi–Al": 3.78, "Bi–Sb": 3.78}, "lowest_mixture_of_other_formulas": [{"formula": "BiSbO4", "space_group": "C2/c", "share_of_atoms": 0.667, "formation_energy_eV_per_atom": -1.516, "structure_is_from": "the Materials Project"}, {"formula": "Al2O3", "space_group": "R-3c", "share_of_atoms": 0.278, "formation_energy_eV_per_atom": -3.308, "structure_is_from": "the Materials Project"}, {"formula": "O2", "space_group": "C2/m", "share_of_atoms": 0.056, "formation_energy_eV_per_atom": -0.028, "structure_is_from": "the Materials Project"}], "energy_above_that_mixture_meV_per_atom": 70}, "notes_on_the_results": {"notes": ["Through its 6 O, Bi shares corners with 6 Al and 6 Sb. Through its 6 O, Al shares edges with 3 Sb, and corners with 6 Bi. Through its 6 O, Sb shares edges with 3 Al, and corners with 6 Bi.", "The formation energy is relative to rhombohedral Bi, fcc Al, rhombohedral Sb and O₂ molecules.", "No moments survive from a start with parallel spins.", "It has no gap, as the valence and conduction bands overlap, by at least 0.34 eV.", "With spin–orbit coupling it has no gap, as the valence and conduction bands overlap by at least 0.35 eV. Without it there is none, as they overlap by at least 0.34 eV. The two overlaps come from different k-points, so a change in them needn't all be the coupling's."]}, "run_times": {"relaxation_and_ground_state": ["The learned potential PET-MAD, first guess at the structure, which DFT may not use (18 atoms): 10 s on 4 vCPUs (Intel Xeon).", "r²SCAN single point, 3 runs (18 atoms): from 8 s (108 k-points, light settings) to 12 s (108 k-points, spin-polarised, light settings) on 4 vCPUs (AMD EPYC), summing to 32 s.", "r²SCAN single point (18 atoms, 600 k-points): 9 s on 16 vCPUs (AMD EPYC).", "r²SCAN relaxation, 2 runs (18 atoms): 11 s (108 k-points, 5 steps) and 11 s (256 k-points, 2 steps) on 16 vCPUs (AMD EPYC).", "r²SCAN single point with band energies, 4 runs (18 atoms, 320 k-points): from 11 s (bands at 21 k-points) to 20 s (bands at 441 k-points) on 16 vCPUs (AMD EPYC), summing to 59 s.", "r²SCAN single point with density of states (18 atoms, 108 k-points, 864-point k-mesh for the density of states): 12 s on 16 vCPUs (AMD EPYC).", "r²SCAN+SOC single point with density of states (18 atoms, 108 k-points, 864-point k-mesh for the density of states): 98 s on 16 vCPUs (AMD EPYC).", "r²SCAN+SOC single point with band energies (18 atoms, 108 k-points, bands at 10 k-points): 15 s on 16 vCPUs (AMD EPYC).", "Together these used 60 vCPU-minutes."]}}